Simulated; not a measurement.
{"formula": "TlIr(SO4)2", "space_group": "P-3", "property": "Mössbauer parameters", "of": {"nucleus": "193Ir"}, "method": {"name": "r²SCAN", "program": "dft", "known_error": "These runs use's own PAW data, which differ from the ground state's."}, "notes": ["Spin–orbit coupling is left out, which can move the gradients at and beside Tl and Ir. In our tests it moved some heavy elements' by next to nothing, and Bi's in Bi₂Se₃ by over half.", "The remaining notes are on the crystal's structure and ground state.", "In our tests on compounds of Rh, Ir, Pd, Pt or Au with oxygen or a halogen, the gap in r²SCAN was typically 30 to 50% narrower than HSE06's, which may itself be too wide."], "structure": {"cell": {"a": 4.744, "c": 8.579}, "sites": [["Tl", "1a", 0, 0, 0], ["Ir", "1b", 0, 0, 0.5], ["S", "2d", "1/3", "2/3", 0.2972], ["O", "2d", "1/3", "2/3", 0.1274], ["O", "6g", 0.0449, 0.3598, 0.3535]], "relaxed_in": "r²SCAN", "starting_structure": "a calculated one from the Open Quantum Materials Database"}, "values": {"sites": {"Ir": {"isomer_shift_mm_per_s": -2.85, "quadrupole_splitting_mm_per_s": -0.63, "Vzz_1e21_V_per_m2": -4.07, "asymmetry": 0, "Vzz_axis": "along c"}}}, "ground_state": {"method": "r²SCAN", "program": "dft", "energy_above_hull_meV_per_atom": 0, "magnetic_order": "none"}, "notes_on_the_results": {"notes": ["The parameters are for atoms at rest. Velocities are for the γ ray of 73 keV. The splitting has the sign of eQVzz, for the ground level's tabulated quadrupole moment Q of +751 mb (Stone, IAEA, INDC(NDS)-0833, 2021).", "By Löwdin's projections in the DFT code, Ir's d orbitals hold 7.24 electrons, and dxy + dx²−y² − (dxz + dyz)/2 − dz² is +0.08, with z along the axis of Vzz. These counts move charge from anions to cations, so they compare only between sites with like neighbours, and to about 0.03 electron. A positive imbalance makes Vzz more positive, but uneven p orbitals, which aren't counted, often outweigh it.", "The isomer shift is against Ir metal, from the density at the nucleus by a straight line that is fitted to the measured shifts of 7 sites. So few sites make the known error itself unsure, and five of them are complex ions, which we calculated in salts of our own choice."]}, "run_times": {"this_property": ["r²SCAN single point with electric field gradients (12 atoms, 288 k-points): 34 s on 4 vCPUs (Intel Xeon).", "r²SCAN single point (12 atoms, 288 k-points): 27 s on 4 vCPUs (Intel Xeon).", "Together these used 4.1 vCPU-minutes."]}}